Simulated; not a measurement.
{"series": "cyclo[C(CH2CH3)(O)CHCHCHCH]* → cyclo[C(CH2CH3)(O)CHCCHCH]* + H*, on the clean faces of conductors", "what_changes": "the face", "about": "These values are gathered from the members' own records, and the series may have further members that aren't given here. A pair of members is compared in the methods that have both. The methods disagree on it if two put it in opposite orders, each by more than any stated margin, and it's otherwise too close to tell if one is within that margin. Signs are counted likewise. A percentage is null where the mean size is within the margin. Agreement between methods doesn't show that they're right.", "quantities": [{"quantity": "the reaction's energy, in eV", "methods_and_checks": ["Plane-wave PAW DFT. rev-vdW-DF2 made the structures and vibrations, from starts that learned potentials proposed, and r²SCAN+rVV10, optB88-vdW and RPBE are single points on those structures. optB88-vdW is close kin to rev-vdW-DF2, so their agreement shows little, and RPBE has no dispersion, so it binds large fragments too weakly. A star marks what is adsorbed. Each fragment is alone in its cell on a clean face, where a film that grows is crowded and rough. Energies are electronic, with no zero-point energy unless they say so. Against 9 binding energies of H, O and small molecules on Ru, Rh and Ir, derived from measurements, the mean absolute error was 0.33 eV (29% of the mean size) in rev-vdW-DF2, 0.49 (43%) in r²SCAN+rVV10, 0.33 (29%) in optB88-vdW and 0.29 (25%) in RPBE. In rev-vdW-DF2, all of them were too strong. RPBE's error is mostly that of NH₃ and two alkanes, which it binds too weakly or not at all. In rev-vdW-DF2, 7 differences between them of over 0.2 eV (0.61 on average) were 25% off, and 100% had the right sign. So rev-vdW-DF2 missed our pass mark (0.2 eV and 25%, with differences under 50% off and 85% right in sign). Trends between faces are barely tested. No measured case had a halogen, a precursor or a large ligand, or was on Mo or a compound."], "members": [{"member": "Ir(100)", "rev-vdW-DF2": 0.31, "r²SCAN+rVV10": 0.24, "optB88-vdW": 0.41, "RPBE": 0.4}, {"member": "Ir(211)", "rev-vdW-DF2": 0.4, "r²SCAN+rVV10": 0.4, "optB88-vdW": 0.48, "RPBE": 0.49}, {"member": "Rh(211)", "rev-vdW-DF2": 0.21, "r²SCAN+rVV10": 0.05, "optB88-vdW": 0.3, "RPBE": 0.66}], "agreement": {"margin": 0.05, "all methods but RPBE": {"on_each_member's_sign": {"agree": 2, "disagree": 0, "too_close_to_tell": 1}, "on_each_pair's_order": {"agree": 3, "disagree": 0}}, "all methods": {"on_each_member's_sign": {"agree": 2, "disagree": 0, "too_close_to_tell": 1}, "on_each_pair's_order": {"agree": 1, "disagree": 2}}, "r²SCAN+rVV10 against rev-vdW-DF2": {"on_each_member's_sign": {"agree": 2, "disagree": 0, "too_close_to_tell": 1}, "on_each_pair's_order": {"agree": 3, "disagree": 0}, "mean_difference": -0.0767, "mean_absolute_difference_as_percent_of_the_mean_size": 25.0, "mean_absolute_difference_in_changes_between_members_as_percent_of_their_mean_size": 84.2}, "optB88-vdW against rev-vdW-DF2": {"on_each_member's_sign": {"agree": 3, "disagree": 0}, "on_each_pair's_order": {"agree": 3, "disagree": 0}, "mean_difference": 0.09, "mean_absolute_difference_as_percent_of_the_mean_size": 29.3, "mean_absolute_difference_in_changes_between_members_as_percent_of_their_mean_size": 10.5}, "RPBE against rev-vdW-DF2": {"on_each_member's_sign": {"agree": 3, "disagree": 0}, "on_each_pair's_order": {"agree": 1, "disagree": 2}, "mean_difference": 0.21, "mean_absolute_difference_as_percent_of_the_mean_size": 68.5, "mean_absolute_difference_in_changes_between_members_as_percent_of_their_mean_size": 189.5}}}, {"quantity": "the barrier, as the rise from the reactants to the highest of them, the top and the products, in eV", "methods_and_checks": ["Plane-wave PAW DFT. rev-vdW-DF2 made the structures and vibrations, from starts that learned potentials proposed, and r²SCAN+rVV10, optB88-vdW and RPBE are single points on those structures. optB88-vdW is close kin to rev-vdW-DF2, so their agreement shows little, and RPBE has no dispersion, so it binds large fragments too weakly. A star marks what is adsorbed. Each fragment is alone in its cell on a clean face, where a film that grows is crowded and rough. Energies are electronic, with no zero-point energy unless they say so. Against 15 barriers of small molecules on Ru, Rh, Ir and NiAl, derived from measurements (three are those of functionals that match molecular beams, one of them RPBE), the mean absolute error was 0.41 eV (46% of the mean size) in rev-vdW-DF2, 0.50 (55%) in r²SCAN+rVV10, 0.35 (39%) in optB88-vdW and 0.16 (18%) in RPBE. On average rev-vdW-DF2 put the 7 from the gas 0.56 eV (77%) too low, the 5 splittings on the surface 0.29 eV (31%) too low and the 3 recombinations 0.28 eV (22%) too high. In rev-vdW-DF2, 29 differences between them of over 0.2 eV (0.87 on average) were 58% off, and 86% had the right sign. So rev-vdW-DF2 missed our pass mark (0.2 eV and 25%, with differences under 50% off and 85% right in sign). RPBE met it. Trends between faces are barely tested. No measured case had a halogen, a precursor or a large ligand, or was on Mo or a silicide."], "members": [{"member": "Ir(100)", "rev-vdW-DF2": 0.88, "r²SCAN+rVV10": 0.88, "optB88-vdW": 1.0, "RPBE": 0.97}, {"member": "Ir(211)", "rev-vdW-DF2": 0.98, "r²SCAN+rVV10": 1.03, "optB88-vdW": 1.07, "RPBE": 1.07}, {"member": "Rh(211)", "rev-vdW-DF2": 0.83, "r²SCAN+rVV10": 0.75, "optB88-vdW": 0.95, "RPBE": 1.19}], "agreement": {"margin": 0.05, "all methods but RPBE": {"on_each_member's_sign": {"agree": 3, "disagree": 0}, "on_each_pair's_order": {"agree": 2, "disagree": 0, "too_close_to_tell": 1}}, "all methods": {"on_each_member's_sign": {"agree": 3, "disagree": 0}, "on_each_pair's_order": {"agree": 1, "disagree": 2}}, "r²SCAN+rVV10 against rev-vdW-DF2": {"on_each_member's_sign": {"agree": 3, "disagree": 0}, "on_each_pair's_order": {"agree": 2, "disagree": 0, "too_close_to_tell": 1}, "mean_difference": -0.01, "mean_absolute_difference_as_percent_of_the_mean_size": 4.8, "mean_absolute_difference_in_changes_between_members_as_percent_of_their_mean_size": 86.7}, "optB88-vdW against rev-vdW-DF2": {"on_each_member's_sign": {"agree": 3, "disagree": 0}, "on_each_pair's_order": {"agree": 2, "disagree": 0, "too_close_to_tell": 1}, "mean_difference": 0.11, "mean_absolute_difference_as_percent_of_the_mean_size": 12.3, "mean_absolute_difference_in_changes_between_members_as_percent_of_their_mean_size": 20.0}, "RPBE against rev-vdW-DF2": {"on_each_member's_sign": {"agree": 3, "disagree": 0}, "on_each_pair's_order": {"agree": 1, "disagree": 1, "too_close_to_tell": 1}, "mean_difference": 0.18, "mean_absolute_difference_as_percent_of_the_mean_size": 20.1, "mean_absolute_difference_in_changes_between_members_as_percent_of_their_mean_size": 180.0}}}]}